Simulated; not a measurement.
{"material": "amorphous C₅₁Si₄₉ at 2.469 g/cm³", "family": "covalent amorphous films", "design": {"base": "Si", "second": "C", "second_percent": 51, "third": null, "third_percent": 0, "fourth": null, "fourth_percent": 0, "packing": 95}, "nominal_atomic_percent": {"C": 51.0, "Si": 49.0}, "method": "One cell of this glass, which learned potentials quenched from the melt and DFT then relaxed. One cell's values scatter about the glass's. Springs hindered gas molecules from forming while it was hot, and where there is Si they also hinder any O from bonding to C or H. The density is an input. So fast a quench leaves far more dangling bonds than a real film has, and the composition may really crystallise or unmix. VASP then calculated the cells in r²SCAN+rVV10 at one k-point, without spin. A cell counts as relaxed if no force is over 0.15 eV/Å. A learned potential proposes how the ions follow a strain or a field, and directions in which it slides are pinned. That can leave one cell's modulus a fifth too high. The moduli are Voigt's averages, an upper bound. Neighbours are counted within 0.4 Å of the sum of their covalent radii but not across four-membered rings, and their means are over the atoms other than hydrogen. The mean bond length averages each kind of bond's median, and leaves out bonds to hydrogen. The formation energy is from the elements' crystals and molecules, whose runs had their own cutoff and k-meshes, with no correction. The electrons' responses are plain r²SCAN's. The spectrum is of independent electrons on a finer mesh, with the empty bands raised by HSE06's shift. The index is at 633 nm, from ε∞ in a finite field, with that spectrum's dispersion. A defect's absorption can pull a cell's index below √ε∞.", "check_against_measurements": {"summary": "Against measurements on deposited films, at their measured densities, this method's mean error, and its root-mean-square error in a change, were: Young's modulus 15% high and 31% (9 cases, and 4 with no value); index 31% high and 76% (10 cases, and 7 with no value); dielectric constant κ 4% low and 23% (13 cases, and 1 with no value). Over amorphous materials of all sorts, they were 1% high and 2% for 50 bond lengths, and 1% high and 13% for 53 coordination numbers. The index did no better than predicting no change. No formation energy or thermal conductivity was compared.", "properties": {"Young's modulus": {"bar": "missed, with an error in a change of 31%, against a bar of 22% and 143% for predicting no change", "least_change_taken_as_resolved": "37%"}, "dielectric constant κ": {"bar": "missed, with an error in a change of 23%, against a bar of 15% and 40% for predicting no change", "least_change_taken_as_resolved": "27%"}, "mean bond length": {"bar": "missed, with an error in a change of 2.7% among films, against a bar of 2% and 22% for predicting no change", "least_change_taken_as_resolved": "4%"}, "mean coordination number": {"bar": "missed, with an error in a change of 13% (15% among films), against a bar of 10% and 69% for predicting no change", "least_change_taken_as_resolved": "17%"}}, "failed": {"refractive index": "an error in a change of 76%, against a bar of 3.5% and 18% for predicting no change"}}, "atoms_in_the_cell": {"C": 51, "Si": 49}, "density_g_per_cm3": 2.469, "youngs_modulus_gpa": 219.263, "mean_coordination": 3.82, "mean_bond_length_angstrom": 1.933, "formation_energy_ev_per_atom": 0.289, "pressure_gpa": -15.237, "bulk_modulus_gpa": 91.643, "shear_modulus_gpa": 99.553, "hse06_gap_between_levels_at_gamma_ev": 0.785, "failures": ["It gave no response to a field. Its ε∞ was very uneven or far too large, as a level in the gap can make it, and is left out."], "structure_from_the_learned_potential": {"cubic_cell_side_angstrom": 11.018, "positions_angstrom": {"C": [[7.466, 8.278, 7.068], [9.151, 9.258, 10.985], [5.553, 10.9, 0.689], [10.739, 6.469, 3.791], [3.422, 8.526, 1.438], [1.142, 7.987, 10.423], [4.428, 0.719, 0.959], [0.627, 7.754, 6.479], [7.993, 10.562, 5.127], [8.669, 8.481, 2.878], [5.103, 10.067, 6.133], [3.384, 1.845, 5.965], [9.295, 0.599, 2.469], [6.099, 0.807, 3.582], [7.353, 5.857, 3.752], [1.732, 5.586, 1.239], [6.418, 7.515, 0.963], [4.01, 1.004, 8.717], [7.443, 11.002, 8.406], [9.218, 2.668, 8.046], [0.072, 3.835, 2.794], [0.663, 1.485, 4.358], [7.167, 2.952, 1.88], [9.63, 6.39, 0.567], [5.018, 6.754, 5.89], [1.641, 5.356, 8.647], [0.898, 10.405, 1.448], [7.137, 5.88, 9.459], [3.119, 10.762, 3.694], [7.609, 5.051, 6.88], [5.563, 3.945, 4.735], [0.966, 2.048, 8.322], [6.855, 0.481, 0.403], [2.453, 7.655, 3.954], [9.981, 0.787, 10.214], [3.22, 2.752, 2.951], [1.923, 10.658, 6.655], [9.978, 3.659, 9.185], [1.678, 2.422, 0.255], [8.56, 2.859, 4.648], [10.237, 10.547, 7.178], [0.093, 9.776, 4.29], [2.45, 4.712, 4.74], [6.375, 1.78, 6.694], [5.483, 8.789, 3.291], [10.81, 4.649, 6.401], [6.559, 2.872, 9.478], [4.393, 5.954, 2.959], [9.777, 6.728, 8.719], [4.021, 6.227, 9.993], [4.712, 4.055, 7.833]], "Si": [[0.531, 3.881, 8.047], [1.75, 3.508, 1.748], [10.916, 5.653, 1.929], [1.837, 9.119, 0.643], [7.322, 1.367, 5.078], [10.236, 10.781, 0.809], [4.957, 2.926, 6.231], [0.744, 9.343, 7.284], [8.239, 10.761, 10.162], [8.339, 9.974, 6.936], [10.315, 7.798, 10.292], [5.758, 6.526, 10.513], [9.13, 5.399, 9.943], [4.236, 1.107, 2.796], [3.581, 9.016, 3.278], [0.556, 4.891, 4.563], [2.29, 2.644, 4.637], [9.279, 10.043, 3.674], [6.52, 4.501, 8.393], [8.372, 7.951, 1.139], [3.529, 6.375, 4.795], [2.494, 1.219, 7.595], [0.336, 0.058, 5.624], [6.752, 2.416, 0.247], [6.369, 5.516, 5.473], [10.339, 1.065, 8.28], [9.058, 3.827, 6.402], [10.129, 2.253, 3.491], [5.287, 9.021, 1.349], [7.467, 1.118, 2.228], [8.044, 6.753, 7.901], [4.067, 4.276, 3.622], [6.232, 10.132, 4.427], [0.696, 7.965, 4.617], [4.697, 2.682, 9.171], [1.237, 10.882, 3.212], [5.753, 8.294, 6.445], [2.899, 6.768, 2.219], [5.982, 6.923, 2.831], [3.349, 1.657, 10.778], [3.518, 5.287, 8.523], [8.914, 6.905, 3.659], [7.222, 3.865, 3.549], [5.626, 0.241, 7.61], [3.442, 10.91, 5.568], [2.087, 6.324, 10.403], [0.173, 6.326, 7.464], [0.212, 2.301, 10.163], [7.521, 1.882, 8.212]]}}, "structure_relaxed_by_dft": {"cubic_cell_side_angstrom": 11.018, "positions_angstrom": {"C": [[7.465, 8.279, 7.052], [9.16, 9.262, 10.997], [5.589, 10.908, 0.712], [10.74, 6.457, 3.779], [3.436, 8.521, 1.445], [1.145, 7.974, 10.478], [4.425, 0.681, 0.96], [0.602, 7.759, 6.455], [8.001, 10.565, 5.122], [8.666, 8.476, 2.893], [5.101, 10.055, 6.15], [3.387, 1.833, 5.986], [9.278, 0.587, 2.447], [6.088, 0.795, 3.597], [7.36, 5.854, 3.772], [1.744, 5.554, 1.223], [6.418, 7.5, 0.969], [3.979, 1.022, 8.765], [7.442, 11.003, 8.416], [9.217, 2.676, 8.055], [0.074, 3.823, 2.772], [0.665, 1.504, 4.369], [7.167, 2.947, 1.894], [9.614, 6.393, 0.564], [4.989, 6.734, 5.929], [1.638, 5.393, 8.615], [0.937, 10.473, 1.431], [7.143, 5.908, 9.453], [3.117, 10.748, 3.719], [7.607, 5.054, 6.877], [5.557, 3.935, 4.737], [0.955, 2.058, 8.319], [6.864, 0.494, 0.354], [2.446, 7.64, 3.934], [9.991, 0.774, 10.201], [3.227, 2.722, 2.958], [1.92, 10.659, 6.673], [9.98, 3.684, 9.181], [1.739, 2.412, 0.218], [8.554, 2.856, 4.658], [10.22, 10.558, 7.169], [0.1, 9.787, 4.274], [2.446, 4.676, 4.722], [6.366, 1.774, 6.708], [5.478, 8.783, 3.322], [10.807, 4.656, 6.387], [6.561, 2.91, 9.486], [4.39, 5.945, 2.976], [9.784, 6.741, 8.714], [4.02, 6.238, 9.97], [4.7, 4.062, 7.829]], "Si": [[0.521, 3.897, 8.024], [1.782, 3.525, 1.768], [10.902, 5.641, 1.909], [1.868, 9.13, 0.647], [7.322, 1.368, 5.09], [10.229, 10.795, 0.803], [4.957, 2.921, 6.223], [0.72, 9.35, 7.231], [8.251, 10.751, 10.163], [8.33, 9.974, 6.931], [10.313, 7.791, 10.308], [5.762, 6.542, 10.507], [9.129, 5.417, 9.932], [4.218, 1.072, 2.827], [3.575, 9.002, 3.294], [0.546, 4.888, 4.562], [2.297, 2.643, 4.662], [9.275, 10.049, 3.664], [6.527, 4.532, 8.391], [8.364, 7.944, 1.148], [3.52, 6.371, 4.803], [2.474, 1.231, 7.597], [0.338, 0.076, 5.617], [6.809, 2.452, 0.238], [6.353, 5.513, 5.482], [10.331, 1.063, 8.275], [9.05, 3.827, 6.398], [10.117, 2.26, 3.485], [5.303, 8.995, 1.386], [7.439, 1.113, 2.243], [8.052, 6.751, 7.895], [4.054, 4.265, 3.621], [6.235, 10.123, 4.448], [0.697, 7.968, 4.599], [4.726, 2.687, 9.128], [1.251, 10.899, 3.226], [5.733, 8.278, 6.477], [2.903, 6.762, 2.213], [5.989, 6.917, 2.846], [3.357, 1.54, 10.724], [3.518, 5.345, 8.456], [8.918, 6.901, 3.686], [7.213, 3.866, 3.578], [5.651, 0.218, 7.6], [3.445, 10.907, 5.588], [2.099, 6.316, 10.401], [0.167, 6.339, 7.462], [0.197, 2.322, 10.136], [7.521, 1.889, 8.217]]}}, "run_times": ["melt and quenches on learned NEPs in LAMMPS, and an anneal on PET-MAD-S 1.6, 6 runs (100 atoms): 5,968 to 7,676 s each on 4 vCPUs (AMD EPYC).", "r²SCAN+rVV10 relaxation in VASP, 6 runs (100 atoms): 352 to 1,528 s each on 16 vCPUs (AMD EPYC).", "r²SCAN response to a field in VASP, 3 runs (100 atoms): 1,554 to 2,229 s each on 16 vCPUs (AMD EPYC).", "r²SCAN+rVV10 force constants in VASP, 3 runs (100 atoms): 503 to 793 s each on 16 vCPUs (AMD EPYC).", "r²SCAN+rVV10 elastic constants in VASP, 6 runs (100 atoms): 800 to 1,057 s each on 16 vCPUs (AMD EPYC).", "HSE06 levels in VASP, 4 runs (100 atoms): 94 to 524 s each on 16 vCPUs (AMD EPYC).", "r²SCAN optical spectrum in VASP, 4 runs (100 atoms): 277 to 421 s each on 16 vCPUs (AMD EPYC, Intel Xeon).", "r²SCAN response to a field in VASP, with no result: 77 s on 16 vCPUs (Intel Xeon)."]}